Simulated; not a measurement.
{"formula": "WO3", "space_group": "P2_1/c", "property": "a dopant's or impurity's charge states, levels and formation energy", "of": {"defect": "Re on W's site"}, "series": ["Guests on W's site in WO3 (P2_1/c)", "Re on W's site in different crystals"], "results": {"r²SCAN": {"method": {"name": "r²SCAN supercell at one k-point, searched from several starting structures in PBEsol, corrected for its size, and set against HSE06's band edges, with the energies of the states that are stable or nearly so from a larger supercell of 160 atoms", "program": "VASP 6.6.1 for the supercells and the alignment of the band edges, and our DFT code for the host's permittivities, gap in HSE06 and competing phases, with our own scripts for the search, the relaxations and the size correction", "known_error": "As it's run here, against 33 measured levels of 4d and 5d metals on a site (21 in Si or Ge), this method was 0.18 eV off on average, or 14% of the gap (35% at worst), and mostly too high, where guessing mid-gap is 26% off. Any that it didn't find in the gap (5) count as at its edge. That passed our mark. The tests of the method as it's run here weren't blind: the calculation, and our rules for which values count, were refined after results on those cases had been seen, though nothing was fitted to them. Formation energies were checked only for 8 interstitial 3d metals in Si, and were 0.43 eV (16%) from measured ones on average, and mostly too low.", "formation_energies": "They are VASP's, all lowered by 0.30 eV, which is our DFT code's difference from it on single points at a charge of +1, each with its own elements. That is because VASP's PAW files here are lighter. The codes' difference can change with the guest's valence and bonds, so at another charge most of that shift may not apply."}, "values": {"host_band_gap_in_HSE06_eV": 3.1, "stable_charges": [1, 0], "further_charges_may_be_stable": true, "transition_levels": [{"charges": "+1/0", "above_valence_band_eV": null, "below_conduction_band_eV": null}], "formation_energy_with_fermi_level_at_valence_band_top_eV": {"+1": -2.06, "0": null}, "formation_energy_with_fermi_level_in_mid_gap_eV": -0.51, "growth_for_these_energies": {"favours_the_defect": "most", "chemical_potentials_from_elements_at_0_K_eV": {"Re": -3.75, "W": -5.96}, "in_equilibrium_with": ["solid ReO₃ from the Materials Project"]}, "unpaired_electrons": {"+1": 0, "0": 1}}, "bader_charges": {"method": "Bader's partition of r²SCAN's density in our DFT code, on VASP's structures and spins, in units of e. They are usually much smaller than formal charges.", "by_the_cell's_charge": {"+1": {"guest": 3.17, "atom_that_it_replaces": 3.18, "nearest_neighbours": [{"element": "O", "count": 5, "mean_charge": -0.97, "in_the_perfect_crystal": -1.07}]}}}, "second_code": {"method": "Our DFT code repeated the stable states in r²SCAN as single points on VASP's structures and spins, with its own PAW files and its own energies of the elements. It then searched each for a lower electronic state, with the spin free and the atoms held. The structures, the band edges, any change in a larger supercell and any hydrogen-like estimate are taken from the first calculation, so those aren't checked. For a localised carrier only the closed shell at its structure was repeated, since its energy is taken from that.", "formation_energy_from_the_elements_in_mid_gap": {"dft_eV": 1.7, "difference_as_percent": -14.9}, "search_by_charge": {"+1": "It found no state more than 0.05 eV lower."}}}, "HSE06": {"method": {"name": "HSE06 supercell at one k-point, with the atoms relaxed from where r²SCAN left them after a search in PBEsol, and corrected for its size, with r²SCAN's changes of energy in a larger supercell of 160 atoms", "program": "Our DFT code, after the semilocal runs in VASP 6.6.1, with our own scripts for the search, the relaxations and the size correction", "known_error": "As it's run here, against 33 measured levels of 4d and 5d metals on a site (21 in Si or Ge), this method was 0.12 eV off on average, or 10% of the gap (32% at worst), and mostly too high, where guessing mid-gap is 26% off. Any that it didn't find in the gap (6) count as at its edge. That passed our mark. The tests of the method as it's run here weren't blind: the calculation, and our rules for which values count, were refined after results on those cases had been seen, though nothing was fitted to them."}, "values": {"host_band_gap_eV": 3.17, "stable_charges": [1, 0, -1], "further_charges_may_be_stable": true, "transition_levels": [{"charges": "+1/0", "above_valence_band_eV": 2.57, "below_conduction_band_eV": 0.59}, {"charges": "0/-1", "above_valence_band_eV": 2.68, "below_conduction_band_eV": 0.48}], "capture_of_a_carrier": {"charge_before": 0, "captures": "hole", "zero_phonon_line_eV": 2.57, "relaxation_energy_eV": 0.82, "mean_phonon_energy_meV": 80, "huang_rhys_factor": 10.1, "classical_barrier_to_nonradiative_capture_eV": 0.95, "emission_peak_if_radiative_eV": 1.76, "emission_width_at_300_K_eV": 0.63}}}, "DD-RSH-CAM": {"method": {"name": "DD-RSH-CAM supercell at one k-point, with the atoms relaxed from where r²SCAN left them after a search in PBEsol, and corrected for its size, with r²SCAN's changes of energy in a larger supercell of 160 atoms", "program": "Our DFT code, after the semilocal runs in VASP 6.6.1, with our own scripts for the search, the relaxations and the size correction", "known_error": "As it's run here, against 31 measured levels of 4d and 5d metals on a site (21 in Si or Ge), this method was 0.17 eV off on average, or 13% of the gap (32% at worst), and mostly too high, where guessing mid-gap is 25% off. Any that it didn't find in the gap (6) count as at its edge. That passed our mark. It gave no value for 2 more. The tests of the method as it's run here weren't blind: the calculation, and our rules for which values count, were refined after results on those cases had been seen, though nothing was fitted to them."}, "values": {"host_band_gap_eV": 3.86, "stable_charges": [1, 0, -1], "further_charges_may_be_stable": true, "transition_levels": [{"charges": "+1/0", "above_valence_band_eV": 2.88, "below_conduction_band_eV": 0.98}, {"charges": "0/-1", "above_valence_band_eV": 3.15, "below_conduction_band_eV": 0.71}], "capture_of_a_carrier": {"charge_before": 0, "captures": "hole", "zero_phonon_line_eV": 2.88, "relaxation_energy_eV": 1.01, "mean_phonon_energy_meV": 100, "huang_rhys_factor": 10.2, "classical_barrier_to_nonradiative_capture_eV": 0.86, "emission_peak_if_radiative_eV": 1.86, "emission_width_at_300_K_eV": 0.77}}}}, "formation_energy_from_the_elements_in_mid_gap": {"about": "The guest comes from its element at 0 K, and any atom that it replaces returns to its own, so no compound limits their chemical potentials. The Fermi level is in the middle of HSE06's gap, and each method has its own lowest charge there. The elements have r²SCAN's structures and magnetic orders in each method, but for weak moments and moves worth under 0.05 eV, and any change that r²SCAN found in a larger supercell is added in each. Unless it's noted otherwise, the r²SCAN and rev-vdW-DF2 values are VASP's, shifted by our DFT code's difference from it on single points in r²SCAN. The HSE06 value comes from the same code and supercells as its levels, with no dispersion forces. The rev-vdW-DF2 value comes from single points in VASP on r²SCAN's structures and spins, at each charge within 0.5 eV of the lowest in r²SCAN. HSE06's and rev-vdW-DF2's formation energies haven't been checked against measurements. HSE06's value rests on elemental Re and W, and a hybrid is poorly suited to a metal with partly filled d bands. The shift of VASP's values is 0.30 eV downwards.", "r²SCAN": {"program": "VASP, shifted towards our DFT code", "charge": 1, "energy_eV": 1.7}, "HSE06": {"program": "our DFT code", "charge": 1, "energy_eV": 1.87, "by_charge_with_fermi_level_at_valence_band_top_eV": {"+1": 0.29, "0": 2.86, "−1": 5.54}}, "rev-vdW-DF2": {"program": "VASP, shifted towards our DFT code", "charge": 1, "energy_eV": 1.53}, "agreement": {"on_the_sign": "they agree", "spread_eV": 0.34, "spread_as_percent_of_the_mean_size": 20}}, "explaining_quantities": {"about": "These are for the first supercell, and the charges that came out stable, except those whose energy is only an estimate. Each functional relaxes from the last one's structure, and stops once it's predicted to gain under 8 meV more (16 in r²SCAN, after its first step), so distances may be a few hundredths of an Å off its own minimum, or still the last one's. One k-point can split bonds that should be equal, by as much as 6% for a soft centre in a narrow gap, and so a splitting of that size doesn't show a real distortion. A guest's move off its site may be false too. Orbitals are Kohn–Sham ones at the supercell's one k-point, which misses the band edges, and count from that functional's own valence-band top with no correction for the cell's charge, so they aren't transition levels. The nearest atoms needn't all be bonded.", "host_band_edges_on_r²SCAN's_structure_with_the_mean_potentials_aligned": {"r²SCAN": {"valence_band_top_eV": 0.0, "conduction_band_bottom_eV": 2.1}, "HSE06": {"valence_band_top_eV": -0.67, "conduction_band_bottom_eV": 2.43}}, "host_static_permittivity_in_r²SCAN_principal_values": [10.3, 37.6, 60.6], "r²SCAN": {"moments_and_shares": "within VASP's atomic spheres", "nearest_atoms_of_the_replaced_atom_Å": {"O": [1.76, 1.81, 1.82, 1.99, 2.02, 2.18]}, "by_charge": {"+1": {"nearest_atoms_Å": {"O": [1.73, 1.78, 1.79, 1.93, 1.96, 2.13]}, "guest_off_its_site_Å": 0.05, "largest_move_of_a_host_atom_Å": 0.06, "the_cell's_moment_μB": 0, "highest_filled_orbital": {"eV": -0.02, "percent_on_the_guest": 0}, "lowest_empty_orbital": {"eV": 2.16, "percent_on_the_guest": 30}}, "0": {"is_settled": false, "nearest_atoms_Å": {"O": [1.72, 1.84, 1.85, 1.95, 1.95, 2.14]}, "guest_off_its_site_Å": 0.07, "largest_move_of_a_host_atom_Å": 0.08, "percent_of_the_trapped_carrier_on_the_guest": 43}}}, "HSE06": {"moments_and_shares": "Hirshfeld's and Voronoi's, in our DFT code", "nearest_atoms_of_the_replaced_atom_Å": {"O": [1.74, 1.8, 1.81, 1.98, 2.01, 2.18]}, "by_charge": {"+1": {"nearest_atoms_Å": {"O": [1.71, 1.75, 1.76, 1.91, 1.95, 2.13]}, "guest_off_its_site_Å": 0.05, "largest_move_of_a_host_atom_Å": 0.08, "the_cell's_moment_μB": 0, "highest_filled_orbital": {"eV": -0.01, "percent_on_the_guest": 0}, "lowest_empty_orbital": {"eV": 3.25, "percent_on_the_guest": 21}}, "0": {"nearest_atoms_Å": {"O": [1.7, 1.83, 1.84, 1.9, 1.91, 2.14]}, "guest_off_its_site_Å": 0.1, "largest_move_of_a_host_atom_Å": 0.1, "the_cell's_moment_μB": 1, "moment_on_the_guest_μB": 0.47, "highest_filled_orbital": {"eV": 1.92, "percent_on_the_guest": 32}, "lowest_empty_orbital": {"eV": 3.04, "percent_on_the_guest": 15}}, "-1": {"nearest_atoms_Å": {"O": [1.7, 1.88, 1.89, 1.89, 1.89, 2.14]}, "guest_off_its_site_Å": 0.14, "largest_move_of_a_host_atom_Å": 0.15, "the_cell's_moment_μB": 0, "highest_filled_orbital": {"eV": 2.27, "percent_on_the_guest": 27}, "lowest_empty_orbital": {"eV": 3.34, "percent_on_the_guest": 2}}}}, "DD-RSH-CAM": {"moments_and_shares": "Hirshfeld's and Voronoi's, in our DFT code", "nearest_atoms_of_the_replaced_atom_Å": {"O": [1.73, 1.79, 1.8, 1.97, 1.99]}, "by_charge": {"+1": {"nearest_atoms_Å": {"O": [1.69, 1.73, 1.74, 1.9, 1.94]}, "guest_off_its_site_Å": 0.05, "largest_move_of_a_host_atom_Å": 0.09, "the_cell's_moment_μB": 0, "highest_filled_orbital": {"eV": -0.05, "percent_on_the_guest": 0}, "lowest_empty_orbital": {"eV": 3.97, "percent_on_the_guest": 20}}, "0": {"nearest_atoms_Å": {"O": [1.68, 1.82, 1.83, 1.93, 1.93]}, "guest_off_its_site_Å": 0.07, "largest_move_of_a_host_atom_Å": 0.09, "the_cell's_moment_μB": 1, "moment_on_the_guest_μB": 0.62, "highest_filled_orbital": {"eV": 1.68, "percent_on_the_guest": 39}, "lowest_empty_orbital": {"eV": 3.96, "percent_on_the_guest": 15}}, "-1": {"nearest_atoms_Å": {"O": [1.68, 1.88, 1.89, 1.89, 1.9]}, "guest_off_its_site_Å": 0.12, "largest_move_of_a_host_atom_Å": 0.15, "the_cell's_moment_μB": 0, "highest_filled_orbital": {"eV": 2.33, "percent_on_the_guest": 32}, "lowest_empty_orbital": {"eV": 4.06, "percent_on_the_guest": 1}}}}}, "structure": {"host": {"relaxed_in": "r²SCAN", "relaxed_by": "our DFT code", "cell": {"a": 5.285, "b": 5.195, "c": 7.74, "beta": 91.36}, "sites": [["W", "4e", 0.2458, 0.2352, 0.2141], ["O", "4e", 0.0393, 0.5369, 0.2825], ["O", "4e", 0.2482, 0.1853, 0.494], ["O", "4e", 0.469, 0.5314, 0.7175]], "starting_structure": "a calculated one from the Materials Project"}, "defect_in_r²SCAN": {"supercell_vectors_Å": [[0.0, -10.39, 0.0], [10.571, 0.0, 0.012], [5.093, -5.195, 7.743]], "the_16_nearest_atoms_from_the_guest_by_charge_Å": {"+1": [["O", 0.07, 0.39, -1.69], ["O", -1.47, -1.01, 0.0], ["O", 1.15, -1.37, 0.02], ["O", -1.04, 1.55, 0.48], ["O", 1.51, 1.15, 0.49], ["O", -0.04, -0.27, 2.12], ["W", -2.61, 2.56, 0.5], ["W", 2.68, 2.57, 0.51], ["W", -2.63, -2.66, 0.51], ["O", -1.06, -3.6, 0.46], ["O", -0.99, -1.44, -3.36], ["O", -2.55, 2.31, -1.64], ["W", -0.08, 0.14, 3.83], ["W", 2.72, -2.66, 0.52], ["O", 1.59, -1.08, -3.38], ["O", 3.77, -1.04, -0.02]], "0, not settled": [["O", 0.06, 0.38, -1.68], ["O", -1.5, -1.07, 0.02], ["O", 1.12, -1.46, 0.02], ["O", -1.14, 1.5, 0.49], ["O", 1.5, 1.13, 0.52], ["O", -0.06, -0.29, 2.12], ["W", -2.65, 2.56, 0.51], ["W", 2.65, 2.57, 0.51], ["W", -2.63, -2.63, 0.51], ["W", 2.63, -2.64, 0.51], ["O", -1.01, -1.46, -3.36], ["O", -2.59, 2.3, -1.65], ["W", -0.11, 0.13, 3.84], ["O", -1.11, -3.68, 0.48], ["O", 1.57, -1.09, -3.37], ["O", 2.68, 2.29, -1.65]]}}}, "notes": {"on all the methods": ["Charges from +1 to −1 were calculated, in a supercell of 64 atoms whose images lie 10.4 Å apart. There, at one mean-value k-point, away from Γ, VASP relaxed 32 defect structures with PBEsol, and then, with r²SCAN, the best at each charge that the defect held. A relaxation stops, often at its first step in the second functional, once it is predicted to gain under 4 meV more in the first or 8 meV in the second (16 after its first step), and that gain is counted. One that runs out of steps may have up to 50 meV left. The size correction (after Kumagai and Oba) uses a static permittivity of 10 to 61 by axis. Of the structures in PBEsol, 12 began from random distortions, at charges of +1, 0 and −1. Where PBEsol left other forms near the best there, the lowest few were relaxed in r²SCAN too. That stage found no clearly lower state that is counted.", "Only the nearest neighbours are listed, so longer bonds may be left out.", "Every value leaves out spin–orbit coupling, which in r²SCAN narrows the host's gap by 0.05 eV (2%). It is strong in the 5d shell of Re, so any level or spin that involves that shell is less sure.", "The host was relaxed with its symmetry kept. On a coarser k-mesh that both codes took, VASP's gap with the supercell's PAW files differs from our DFT code's in HSE06 by −0.182 eV (−5.9%), and in DD-RSH-CAM by −0.275 eV (−7.0%). The conduction-band bottom is set by our DFT code's gap, so depths below it from VASP's cells would change by as much against VASP's own.", "DD-RSH-CAM's share of exact exchange comes from the electronic permittivity in r²SCAN, and wasn't made self-consistent. Fitted to the screening in the random-phase approximation on r²SCAN's bands, its inverse range is 1.33 Å⁻¹.", "The search can still miss a lower structure. In 91 settled defects of a random sample, twelve further random starting structures at each charge that they held lowered the least energy at some Fermi level by over 0.1 eV in 11, in r²SCAN's first supercell. The median of those falls was 0.4 eV (17% of the gap), and the largest 1.9 eV. Counting unstable charges too, 27 of 424 states fell by over 0.1 eV. This record's values include no such further random structures.", "To scale any error here, 0.1 eV is 3.2% of this crystal's gap in HSE06. The tests and other runs of ours that the methods' notes cite mostly used earlier builds of the programs."], "on r²SCAN": ["Aligned by the mean electrostatic potential, HSE06's valence-band top lies 0.67 eV below r²SCAN's, and its conduction-band bottom 0.33 eV above r²SCAN's, whose gap is 2.10 eV with the supercell's settings. Unless it is said below, a deep level stays put while those edges move, so its depth changes by that edge's shift.", "With r²SCAN, VASP also relaxed the states that are stable or nearly so in a larger supercell, of 160 atoms whose images lie 13.9 Å apart, and corrected them likewise. That changed their energies by +0.02 eV at +1 and +0.01 eV at 0 with the electron trapped. One more state was run in that cell, but at a charge of 0 in a form that isn't r²SCAN's stable one, a carrier that was held in the first cell didn't stay localised there by our test, which can be too strict, so its energy is less sure. The results include those changes, while the structures and the relaxation that follows a capture are the first cell's. Any other charge takes the change of the nearest one that was repeated without a trapped carrier. Counting from the valence-band top, the first cell alone gave (+1/0) at 2.35 eV. Not all of that is settled.", "It isn't known whether the defect can turn negative.", "At a charge of +1, it has 5 O at 1.73 to 1.96 Å, where W had 5 O at 1.75 to 2.00 Å. At a charge of 0 the defect has the localised electron. 43% of its orbital is on one Re, with 14% in all on two O nearby. The Re's 6 bonds to O, of 1.73 to 2.13 Å, change by between −0.01 and +0.07 Å.", "The following capture's numbers are only for information, and aren't settled, since the energy of one of its two charges isn't. At a charge of 0 the defect can capture a hole from the valence-band top, which frees 2.34 eV. The atoms then move, by 1.8 amu^½ Å in mass-weighted distance, and give 0.65 eV to phonons, so the emission peaks at 1.69 eV. Of that relaxation, 0.32 eV is the correction for the cell's size, mostly for the ions' polarisation beyond it. The motion and its forces are only those within the cell. By the forces that set off that motion, the phonons' mean energy is 85 meV, and so the Huang–Rhys factor is 7.6. That makes the band 0.55 eV wide at half its height in the cold, and 0.58 eV at 300 K. The two states' parabolas cross 1.1 eV up, which is the classical barrier to capture without light. Any error in HSE06's gap passes into these energies.", "Where Re has a partly filled d or f shell, its levels are less sure, since r²SCAN misplaces such a shell. At a charge of −1 the extra electrons spread widely from each of the search's usual starting structures that settled in PBEsol, whose conduction band lies too low. So four distorted starting structures were relaxed again at a k-point where that band lies 0.32 eV higher. The lowest structure that kept those electrons localised gave no such state back at the usual k-point, with its atoms held. A DX centre isn't ruled out.", "At a charge of 0 the electron is loosely trapped. In our tests such ones came out up to 1.1 eV deeper than in HSE06, so that charge's energy and levels aren't settled.", "These numbers aren't settled, and are only for information. With the Fermi level at the valence-band top, the formation energy came out at 0.28 eV at a charge of 0. A localised carrier's energy is from an orbital of the distorted cell without it, and moves with its band edge from r²SCAN to HSE06. Counted from the valence-band top, the runs put the level (+1/0) at 2.34 eV.", "O₂ is taken as no richer than at 1000 K and 1 bar, and all else is at 0 K. With the Fermi level less than 2.06 eV above the valence-band top its energy is below zero, so it would form until it had pushed the Fermi level back.", "In such a compound of W, HSE06's gap may be too wide as well as too narrow, and the levels' depths err with it. The edges' error also passes into the formation energies of charged states, and of those with a shallow or localised carrier.", "The chemical potentials rest on energies at 0 K in r²SCAN, by our DFT code, of the elements, the host and any competing phases, each relaxed within its symmetry and searched for lower magnetic states in small cells. Those phases were picked from lists of known and predicted crystals by earlier calculations and learned potentials' estimates, so one may have been missed. Unmeasured cells that seem to be only the host with a little of the guest weren't counted.", "The formation energy depends only on the difference between the two chemical potentials, and other pairs may give the same."], "on HSE06": ["Our DFT code then relaxed the perfect cell and four of the defect's structures in HSE06, on the same lattice. The perfect cell's atoms moved by up to 0.07 Å, which gained 0.30 eV, and the defect's structures were given the same moves beforehand. The valence-band top and the gap of 3.17 eV are HSE06's by our DFT code for the crystal's own cell, whose atoms were relaxed likewise, but on a k-mesh and with its symmetry kept. That widened the gap by 0.06 eV.", "At each structure's end our DFT code searched for a lower electronic state, with the net spin free. The atoms were held in that search, so it can miss a state that is lower only once they have moved. For the states that count it found none more than 0.03 eV lower.", "With r²SCAN, VASP also relaxed the states that are stable or nearly so in a larger supercell, of 160 atoms whose images lie 13.9 Å apart, and corrected them likewise. That changed their energies by +0.02 eV at +1 and +0.01 eV at 0. One more state was run in that cell, but at a charge of 0 in a form that isn't r²SCAN's stable one, a carrier that was held in the first cell didn't stay localised there by our test, which can be too strict, so its energy is less sure. HSE06 wasn't run in that cell, and its energies at those charges are given the same changes. Any other charge takes the change of the nearest one that was repeated without a trapped carrier. Where its own electron is spread and not trapped, that state takes the change of the one without it.", "As the Fermi level rises through the gap, the defect's charge goes from +1 to 0, then −1. (+1/0) lies 2.57 eV above the valence-band top and 0.59 eV below the conduction-band bottom. (0/−1) lies 2.68 eV above the valence-band top and 0.48 eV below the conduction-band bottom.", "Counting from the valence-band top, the study from r²SCAN's energies, in HSE06's gap of 3.10 eV on r²SCAN's structure, has (+1/0) at 2.34 eV. That study's energy at a charge of 0 isn't plain r²SCAN's, whose self-interaction tends to spread a carrier. The trapped electron's energy is taken from its orbital, as calculated in the same structure without that carrier. Not all of that study's levels are settled.", "At a charge of +1, it has 5 O at 1.71 to 1.95 Å, where W had 5 O at 1.74 to 1.99 Å. At a charge of 0, with one unpaired electron and 45% of the atoms' spin on one Re, it has 5 O at 1.70 to 1.91 Å, where W had 5 O at 1.74 to 1.99 Å. At a charge of −1, it has 5 O at 1.70 to 1.89 Å, where W had 5 O at 1.74 to 1.99 Å.", "The defect's own relaxation in HSE06 gained 0.03 eV at +1, 0.04 eV at 0 and 0.10 eV at −1. With self-interaction taken out, the study in r²SCAN traps an electron 0.76 eV from the conduction-band bottom, at a charge of 0. Methods can differ by half an eV or more on such a carrier, even on one structure.", "At a charge of 0 the defect can capture a hole from the valence-band top, which frees 2.57 eV. The atoms then move, by 2.8 amu^½ Å in mass-weighted distance, and give 0.82 eV to phonons, so the emission peaks at 1.76 eV. Of that relaxation, 0.33 eV is the correction for the cell's size, mostly for the ions' polarisation beyond it. The motion and its forces are only those within the cell. By the forces that set off that motion, the phonons' mean energy is 80 meV, and so the Huang–Rhys factor is 10. That makes the band 0.60 eV wide at half its height in the cold, and 0.63 eV at 300 K. The two states' parabolas cross 0.95 eV up, which is the classical barrier to capture without light. Any error in HSE06's gap passes into these energies. Stiff modes rule the phonons' mean energy, so the Huang–Rhys factor is a lower bound. This isn't the light of a transition within Re's own d or f shells, which wasn't calculated. This hybrid's light, as it's calculated here, wasn't checked against measurement. In r²SCAN a carrier at a charge of 0 didn't stay localised in the larger supercell. The hybrid wasn't run there, so the first cell's small size may be what holds its own, and this capture's numbers are less sure.", "Where Re has a partly filled d or f shell, its levels are less sure, since its starting structures and spins come from semilocal functionals, and a hybrid too can misplace such a shell. At a charge of −1 the extra electrons spread widely from each of the search's usual starting structures that settled in PBEsol, whose conduction band lies too low. So four distorted starting structures were relaxed again at a k-point where that band lies 0.32 eV higher. The lowest structure that kept those electrons localised gave no such state back at the usual k-point, with its atoms held. A DX centre isn't ruled out.", "No starting structure put a second electron into the first one's distortion, so a state with two may lie lower than any here, which would deepen its level or add one.", "The charge 0 is stable by only 0.06 eV, which is within this method's error, so it may not be stable at all. In such a compound of W, HSE06's gap may be too wide as well as too narrow, and the levels' depths err with it."], "on DD-RSH-CAM": ["Our DFT code then relaxed the perfect cell and four of the defect's structures in DD-RSH-CAM, on the same lattice. The perfect cell's atoms moved by up to 0.16 Å, which gained 1.24 eV, and the defect's structures were given the same moves beforehand. The valence-band top and the gap of 3.86 eV are DD-RSH-CAM's by our DFT code for the crystal's own cell, whose atoms were relaxed likewise, but on a k-mesh and with its symmetry kept. That narrowed the gap by 0.04 eV. DD-RSH-CAM's share of exact exchange falls from 100% at short range to 19% at long range, which is the inverse of the crystal's electronic permittivity, and is half way between at 0.4 Å. Where a band edge is made of d levels whose shell isn't full, DD-RSH-CAM's gap can be far too wide: by 1 to 3 eV in the monoxides from MnO to NiO (Liu et al., 2020, J. Phys.: Condens. Matter 32, 015502). In our tests it is 0.7 eV too wide in TiO₂, whose shell is empty, and in LiCoO₂, whose cobalt has no moment, it is 6.5 eV where HSE06 gives 4.2.", "At each structure's end our DFT code searched for a lower electronic state, with the net spin free. The atoms were held in that search, so it can miss a state that is lower only once they have moved. For the states that count it found none more than 0.03 eV lower.", "With r²SCAN, VASP also relaxed the states that are stable or nearly so in a larger supercell, of 160 atoms whose images lie 13.9 Å apart, and corrected them likewise. That changed their energies by +0.02 eV at +1 and +0.01 eV at 0. One more state was run in that cell, but at a charge of 0 in a form that isn't r²SCAN's stable one, a carrier that was held in the first cell didn't stay localised there by our test, which can be too strict, so its energy is less sure. DD-RSH-CAM wasn't run in that cell, and its energies at those charges are given the same changes. Any other charge takes the change of the nearest one that was repeated without a trapped carrier. Where its own electron is spread and not trapped, that state takes the change of the one without it.", "As the Fermi level rises through the gap, the defect's charge goes from +1 to 0, then −1. (+1/0) lies 2.88 eV above the valence-band top and 0.98 eV below the conduction-band bottom. (0/−1) lies 3.15 eV above the valence-band top and 0.71 eV below the conduction-band bottom.", "Counting from the valence-band top, the study from r²SCAN's energies, in HSE06's gap of 3.1 eV, has (+1/0) at 2.34 eV. That puts (+1/0) 0.76 eV below HSE06's conduction-band bottom. That study's energy at a charge of 0 isn't plain r²SCAN's, whose self-interaction tends to spread a carrier. The trapped electron's energy is taken from its orbital, as calculated in the same structure without that carrier. Not all of that study's levels are settled.", "At a charge of +1, it has 5 O at 1.69 to 1.94 Å, where W had 5 O at 1.72 to 1.98 Å. At a charge of 0, with one unpaired electron and 56% of the atoms' spin on one Re, it has 5 O at 1.68 to 1.93 Å, where W had 5 O at 1.72 to 1.98 Å. At a charge of −1, it has 5 O at 1.68 to 1.90 Å, where W had 5 O at 1.72 to 1.98 Å.", "The defect's own relaxation in DD-RSH-CAM gained 0.04 eV at +1, 0.04 eV at 0 and 0.16 eV at −1. With self-interaction taken out, the study in r²SCAN traps an electron 0.76 eV from the conduction-band bottom, at a charge of 0. Methods can differ by half an eV or more on such a carrier, even on one structure.", "At a charge of 0 the defect can capture a hole from the valence-band top, which frees 2.88 eV. The atoms then move, by 2.3 amu^½ Å in mass-weighted distance, and give 1.01 eV to phonons, so the emission peaks at 1.86 eV. Of that relaxation, 0.37 eV is the correction for the cell's size, mostly for the ions' polarisation beyond it. The motion and its forces are only those within the cell. By the forces that set off that motion, the phonons' mean energy is 100 meV, and so the Huang–Rhys factor is 10. That makes the band 0.75 eV wide at half its height in the cold, and 0.77 eV at 300 K. The two states' parabolas cross 0.86 eV up, which is the classical barrier to capture without light. Any error in DD-RSH-CAM's gap passes into these energies. Stiff modes rule the phonons' mean energy, so the Huang–Rhys factor is a lower bound. This isn't the light of a transition within Re's own d or f shells, which wasn't calculated. This hybrid's light, as it's calculated here, wasn't checked against measurement. In r²SCAN a carrier at a charge of 0 didn't stay localised in the larger supercell. The hybrid wasn't run there, so the first cell's small size may be what holds its own, and this capture's numbers are less sure.", "Where Re has a partly filled d or f shell, its levels are less sure, since its starting structures and spins come from semilocal functionals, and a hybrid too can misplace such a shell. At a charge of −1 the extra electrons spread widely from each of the search's usual starting structures that settled in PBEsol, whose conduction band lies too low. So four distorted starting structures were relaxed again at a k-point where that band lies 0.32 eV higher. The lowest structure that kept those electrons localised gave no such state back at the usual k-point, with its atoms held. A DX centre isn't ruled out.", "No starting structure put a second electron into the first one's distortion, so a state with two may lie lower than any here, which would deepen its level or add one."]}, "run_times": ["HSE06 single point, with a search for lower states, in our DFT code, 2 runs (64 atoms): 131 to 390 s each on 8 vCPUs (AMD EPYC).", "HSE06 relaxation, with a search for lower states, in our DFT code, 5 runs (64 atoms): 168 to 3,305 s each on 8 vCPUs (AMD EPYC, Intel Xeon).", "HSE06 band edges of the host in our DFT code (16 atoms): 20 s on 16 vCPUs (AMD EPYC).", "HSE06 relaxation of the host's own cell in our DFT code (16 atoms): 77 s on 8 vCPUs (AMD EPYC).", "HSE06 band edges of the host in our DFT code (16 atoms): 58 s on 8 vCPUs (Intel Xeon).", "DD-RSH-CAM single point, with a search for lower states, in our DFT code, 2 runs (64 atoms): 177 to 540 s each on 8 vCPUs (AMD EPYC).", "DD-RSH-CAM relaxation, with a search for lower states, in our DFT code, 5 runs (64 atoms): 377 to 4,598 s each on 8 vCPUs (AMD EPYC, Intel Xeon).", "DD-RSH-CAM band edges of the host in our DFT code (16 atoms): 30 s on 16 vCPUs (AMD EPYC).", "DD-RSH-CAM relaxation of the host's own cell in our DFT code (16 atoms): 395 s on 8 vCPUs (Intel Xeon).", "DD-RSH-CAM band edges of the host in our DFT code (16 atoms): 154 s on 8 vCPUs (Intel Xeon).", "HSE06 single point of a reference in our DFT code, 2 runs (1 to 2 atoms): 19 to 48 s each on 8 vCPUs (AMD EPYC).", "r²SCAN single point, with a search for lower states, in our DFT code, 3 runs (64 atoms): 46 to 47 s each on 8 vCPUs (AMD EPYC, Intel Xeon).", "r²SCAN single point of a reference in our DFT code, 2 runs (1 to 2 atoms): 4 to 6 s each on 8 vCPUs (AMD EPYC)."]}